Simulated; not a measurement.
{"what": "the O 1s and Ti 2p XPS lines at a defect", "defect": "interstitial H", "place": "2.4 Å from the electrode's outer plane at interface 1", "stack": "amorphous HfO₂ between TiN(001) electrodes with 5.2 more O per nm²", "series": ["XPS lines: Interstitial H, in a stack of amorphous HfO₂ between TiN(001) electrodes with 5.2 more O per nm², by its depth", "XPS lines: Interstitials at interface 1, in a stack of amorphous HfO₂ between TiN(001) electrodes with 5.2 more O per nm², by the element", "XPS lines: Interstitial H at the interface, for amorphous HfO₂ between electrodes, by the electrode"], "model": "The clean cell has 301 atoms and an area of 116 Å², with sides of 10.8 and 10.8 Å. It repeats the electrode and the oxide with no vacuum, so it's a shorted capacitor with two interfaces, whose outer planes of metal are 20.0 Å apart. The electrode is 5 atomic planes of rock-salt TiN(001). It has r²SCAN's lattice. The oxide has 6 O atoms beyond its formula for each interface. So thin a glass lies partly in layers along the electrodes. In r²SCAN this glass's bands lie about 0.3 eV higher in its middle than near its faces, which a charged defect feels. The learned potential PET-MAD melted the oxide and cooled it over 19 ps to its bulk's density, with springs that kept the electrode whole and the layers from mixing. r²SCAN took the lowest of 3 such stacks, tried 14 local disturbances on it (none of the last round lowered it by over 0.06 eV), and relaxed its atoms and period. It is one model, and a real interface has many structures. A barrier comes from a straight line through the oxide's inner potentials, extended towards the metal, though in a glass they can bend. ", "method": "XPS binding energies by ΔSCF in VASP 6.6.1, with plane waves to 420 eV and PAW potentials, in the meta-GGA r²SCAN, the meta-GGA LAK and the GGA PBEsol, each self-consistent. A binding energy is the total energy with one core electron taken from one atom, less the ground state's, with the atoms held. The valence electrons relax about the hole. The hole is spherical and has no spin, and the other core electrons are frozen, so there are no multiplets, spin–orbit splittings, satellites or widths. The structures were relaxed beforehand in our DFT code's r²SCAN. The runs have the one k-point (¼, ¼, 0), 0.2 eV of Gaussian smearing and no spin. The electron goes to the Fermi level, so the cell stays neutral. The hole's periodic images are removed by this study's own model of a Gaussian charge between grounded plates, with the oxide's calculated optical permittivity. The metal's electrons screen the hole, partly on its own atom, whose gain is counted in the bands within about 1 eV of the Fermi level. Holes are made only in the metal and within about 5.5 Å of it, since in so small a cell a further one and its images can pull the oxide's conduction band down to the Fermi level. The defect has the lowest form that a search found near its site, from starts that were built by rule or proposed by learned potentials. It's named as it was built, and its bonds show what it became. Only a few of the added and near atoms have a hole. Most near ones were picked for a bond to an added atom or for the largest change of their potential in our DFT code, so they aren't typical. The Fermi level sets its charge. Its own images are removed by that model too, with the static permittivity and a charge that is fitted to the far atoms' levels. The PAW files are H, Hf_sv_GW, N, O and Ti_sv. Where mixing didn't settle, a run went on by direct minimisation, and any error from FEXCP is that first try's.", "known_errors": "Against measurements, this study's HSE06 values (r²SCAN's at metals) were off on average by 0.32 eV (28.4%) in 55 shifts of atoms at interfaces or defects (with the right sign in 50 of the 51 of 0.3 eV or more), 0.33 eV (12.1%) in 16 shifts between layers (with the right sign in 16 of the 16 of 0.3 eV or more) and 0.42 eV (42% of a typical shift of 1 eV) in 38 lines counted from another element's or from a metal's Fermi level. Our marks are 25% with nine right signs in ten for each of the first two groups, and 0.5 eV for the third. By those, the first misses. Without GeO₂'s values, whose miss led us to change Ge's PAW file, the first group was 0.29 eV (26.6%) off, and the first misses. 49 more measured values have no calculated one. A measured peak's assignment to a bonding is itself often inferred, and some were measured on another shell, as Ga's and Ge's 3d. Of the shifts in the first two groups, O's 12 were 0.50 eV (32.1%) off. As a test of the frozen core, HSE06's shifts between gas molecules were set against all-electron ΔSCF in PySCF: O 1s was, on average over 15 shifts, 0.02 eV (1%) off; Ti 2p was, in one shift, 0.29 eV (7%) too large. The oxide's binding energies include this model's interface dipole, and are probably too high: against 18 measurements, such stacks' barriers for electrons in our DFT code's HSE06 were 0.8 eV off on average (25%) with oxidised interfaces and 1.3 eV (42%) with stoichiometric ones, mostly too low. In r²SCAN, in two stacks on Ru, a 4 × 4 mesh of k-points lowered the metal's line by 0.12 to 0.13 eV, which can be most of a metal atom's shift, and six of the oxide's by up to 0.06 eV (6% of a shift of 1 eV). In four stacks, twice the area moved eight of the oxide's lines by −0.07 to +0.12 eV. It raised most those whose hole draws part of an electron into the oxide, as happens where the barrier is low. ", "notes": ["In r²SCAN this glass's bands lie about 0.3 eV higher in its middle than near its faces, which a charged defect feels. "], "conventions": "A shift is positive where the binding energy is higher, and counts from a layer's mean line in the clean stack: O 1s from that of the amorphous HfO₂ and Ti 2p from that of the electrode. A mean line is that of the layer's regular inner atoms, with their mean initial state and the mean screening of up to three of them. In the oxide they are those 3 to 5.5 Å from the metal, which screens them more than it would a thick film, and so unevenly that this zero is uncertain by a few tenths of an eV. A shift's initial-state part is that of the core's Kohn–Sham level in the ground state, and its final-state part is the rest, which comes from how the hole is screened. Each binding energy is calculated as a difference from the same line in a gas, and put on an absolute scale by the measured O 1s at 539.9 eV in H₂O (as given in Huang, J. Chem. Theory Comput., 20, 7990, 2024) and Ti 2p₃/₂ at 465.4 eV in TiCl₄ (as given in Kahk, Faraday Discuss., 236, 364, 2022). A shift uses no measured value. Bader charges are our DFT code's, in r²SCAN, without the hole. Atoms keep their numbers in the clean stack. A depth counts from the plane that divides two layers, which an interface's own atoms can lie on either side of. Added atoms follow the last. A change is an atom's binding energy with the defect, less its own in the clean stack. Places in Å count from the defect's centre, with z across the layers.", "mean_lines_of_the_clean_stack": [{"line": "Ti 2p", "layer": "electrode", "inner_atoms": 13, "of_which_a_hole_counts_in_the_mean": 1, "shift_eV": "the zero", "Ti 2p₃/₂ binding energy from the Fermi level, eV": {"r²SCAN": 455.06, "LAK": 454.93, "PBEsol": 455.51}, "standard_deviation_of_their_initial_state_shifts_in_PBEsol_eV": 0.03}, {"line": "O 1s", "layer": "amorphous HfO₂", "inner_atoms": 31, "of_which_a_hole_counts_in_the_mean": 3, "shift_eV": "the zero", "O 1s binding energy from the Fermi level, eV": {"r²SCAN": 530.04, "LAK": 530.01, "PBEsol": 530.18}, "standard_deviation_of_their_initial_state_shifts_in_PBEsol_eV": 0.27, "part of the line that is screening by the other layers, in the continuum model, eV": -0.31}], "the_same_atoms_in_the_clean_stack": [{"atom": "O287", "place": "2.1 Å into the amorphous HfO₂ from the electrode's outer plane at interface 1", "bonds_angstrom": {"Ti129": 1.729, "Hf199": 2.224}, "bond_angles_degrees": [134], "bader_charge": -1.1, "O 1s shift, eV": {"r²SCAN": -0.62, "LAK": -0.58, "PBEsol": -0.62}, "parts_of_PBEsol's_shift_eV": {"initial_state": 0.2, "final_state": -0.82}, "O 1s binding energy from the Fermi level, eV": {"r²SCAN": 529.42, "LAK": 529.43, "PBEsol": 529.56}, "its_gain_of_electrons_with_the_hole_in_r²SCAN": 0.0}, {"atom": "Ti129", "place": "0.4 Å outside the electrode's outer plane at interface 1", "bonds_angstrom": {"O287": 1.729, "N122": 2.109, "N111": 2.136, "N121": 2.161, "N127": 2.252, "N99": 2.579}, "bader_charge": 2.05, "Ti 2p shift, eV": {"r²SCAN": 0.86, "LAK": 0.9, "PBEsol": 0.73}, "parts_of_PBEsol's_shift_eV": {"initial_state": 0.23, "final_state": 0.5}, "Ti 2p₃/₂ binding energy from the Fermi level, eV": {"r²SCAN": 455.92, "LAK": 455.83, "PBEsol": 456.23}}], "with_the_defect": [{"place": "2.4 Å into the amorphous HfO₂ from the electrode's outer plane at interface 1", "new_bonds_angstrom": {"O287–H302": 0.97}, "atoms_with_a_hole": [{"atom": "O287", "which": "bonded to the added H", "place": "2.1 Å into the amorphous HfO₂ from the electrode's outer plane at interface 1", "bonds_angstrom": {"H302": 0.971, "Ti129": 2.004, "Hf199": 2.392}, "bond_angles_degrees": [104, 109, 130], "bader_charge": -1.25, "O 1s shift, eV": {"r²SCAN": 1.13, "LAK": 1.29, "PBEsol": 0.93}, "parts_of_PBEsol's_shift_eV": {"initial_state": 0.77, "final_state": 0.16}, "O 1s binding energy from the Fermi level, eV": {"r²SCAN": 531.16, "LAK": 531.3, "PBEsol": 531.11}, "its_gain_of_electrons_with_the_hole_in_r²SCAN": 0.0, "change_eV": {"r²SCAN": 1.75, "LAK": 1.87, "PBEsol": 1.55}, "parts_of_PBEsol's_change_eV": {"initial_state": 0.57, "final_state": 0.98}}, {"atom": "Ti129", "which": "2.5 Å from the defect's centre", "place": "in the electrode's outer plane at interface 1", "bonds_angstrom": {"O287": 2.004, "N111": 2.069, "N122": 2.093, "N121": 2.14, "N127": 2.172, "N99": 2.21}, "bader_charge": 2.04, "Ti 2p shift, eV": {"r²SCAN": 0.87, "LAK": 0.92, "PBEsol": 0.73}, "parts_of_PBEsol's_shift_eV": {"initial_state": 0.76, "final_state": -0.03}, "Ti 2p₃/₂ binding energy from the Fermi level, eV": {"r²SCAN": 455.93, "LAK": 455.85, "PBEsol": 456.23}, "change_eV": {"r²SCAN": 0.01, "LAK": 0.02, "PBEsol": 0.0}, "parts_of_PBEsol's_change_eV": {"initial_state": 0.52, "final_state": -0.52}}], "near_atoms_angstrom": {"H302": [0.0, 0.0, 0.0], "O287": [-0.87, 0.27, -0.34], "O192": [1.24, -2.09, -0.44], "Ti129": [-0.91, 0.0, -2.32], "O216": [2.14, -0.26, 1.33], "O212": [-0.61, -1.64, 1.93], "O188": [0.55, 2.56, -0.42], "N121": [1.2, 0.37, -2.46], "Hf199": [-1.42, 2.21, 0.95], "O145": [-0.16, 1.28, 2.54], "Hf134": [0.96, -0.54, 3.02], "Hf164": [-0.77, -3.07, 0.57], "Ti128": [1.54, -1.73, -2.27], "N127": [-0.48, -2.12, -2.53], "Ti125": [0.79, 2.43, -2.21], "O209": [-2.59, 0.98, 2.14], "N122": [-1.3, 2.04, -2.53]}, "PBEsol's initial-state changes of the near atoms' lines, with no hole, eV": {"O287 1s": 0.57, "O192 1s": 0.04, "Ti129 2p": 0.52, "O216 1s": 0.08, "O212 1s": 0.07, "O188 1s": 0.07, "N121 1s": 0.1, "Hf199 4f": 0.07, "O145 1s": 0.05, "Hf134 4f": -0.01, "Hf164 4f": 0.01, "Ti128 2p": 0.01, "N127 1s": 0.1, "Ti125 2p": 0.07, "O209 1s": 0.03, "N122 1s": 0.11}}], "agreement_of_the_functionals_on_the_changes": {"margin": 0.1, "all methods": {"on_each_atom's_sign": {"agree": 1, "disagree": 0, "too_close_to_tell": 1}, "on_each_pair's_order": {"agree": 1, "disagree": 0}}, "LAK against r²SCAN": {"on_each_atom's_sign": {"agree": 1, "disagree": 0, "too_close_to_tell": 1}, "on_each_pair's_order": {"agree": 1, "disagree": 0}, "mean_difference": 0.065, "mean_absolute_difference_as_percent_of_the_mean_size": 7.4, "mean_absolute_difference_in_changes_between_atoms_as_percent_of_their_mean_size": 6.3}, "PBEsol against r²SCAN": {"on_each_atom's_sign": {"agree": 1, "disagree": 0, "too_close_to_tell": 1}, "on_each_pair's_order": {"agree": 1, "disagree": 0}, "mean_difference": -0.105, "mean_absolute_difference_as_percent_of_the_mean_size": 11.9, "mean_absolute_difference_in_changes_between_atoms_as_percent_of_their_mean_size": 10.9}}, "median minutes for one hole on 32 CPUs, with each functional starting from the last one's orbitals": {"PBEsol": 15.4, "r²SCAN": 9.8, "LAK": 10.3}, "run_times": ["single points of the ground state in VASP, in PBEsol, then r²SCAN, then LAK, 2 runs (301 to 302 atoms): 2,319 to 3,814 s each on 32 vCPUs (AMD EPYC).", "single points with a core hole in VASP, in PBEsol, then r²SCAN, then LAK, 8 runs (301 to 302 atoms): 1,371 to 3,103 s each on 32 vCPUs (AMD EPYC, Intel Xeon)."]}